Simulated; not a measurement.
{"formula": "Cs2Cu2NpTe4", "space_group": "C2/m", "property": "refractive index and optical absorption", "method": {"name": "r²SCAN+rVV10 by independent particles, moved to HSE06's gap, without excitons, local fields, phonons or spin–orbit coupling", "program": "dft"}, "notes": ["The remaining notes are on the crystal's structure and ground state.", "A partly filled 5f shell has several states in r²SCAN, and a calculation can end in one that is up to 0.1 eV per atom above the lowest, with another gap and another ranking of the magnetic orders.", "The ground state's moments on neptunium are the spins alone, without the orbital moments that spin–orbit coupling brings. The real moments on neptunium, and their order, may be quite different, or they may vanish.", "r²SCAN+rVV10 can choose the wrong magnetic order, or give one to a crystal that really has none."], "caution": "Some of these results are doubtful; see the notes after them.", "values": {"refractive_index_at_589_nm": null, "onset_of_direct_absorption_at_1_per_μm_eV": null}, "structure": {"cell": {"a": 15.966, "b": 4.395, "c": 8.886, "beta": 108.2}, "sites": [["Cs", "4i", 0.1378, 0, 0.5578], ["Cu", "4i", 0.3218, 0, 0.0144], ["Np", "2a", 0, 0, 0], ["Te", "4i", 0.1979, 0, 0.1594], ["Te", "4i", 0.4778, 0, 0.2271]], "relaxed_in": "r²SCAN+rVV10", "starting_structure": "a calculated one from the Alexandria database"}, "ground_state": {"method": "r²SCAN+rVV10", "program": "dft", "energy_above_hull_meV_per_atom": 0, "magnetic_order": "antiferromagnetic"}, "notes_on_the_results": {"notes": ["The DFT code lacked the memory to interpolate this spectrum, and summed it over its coarse mesh of k-points alone, so its values can be far off.", "The DFT code lacked the memory to interpolate between k-points, and summed over this coarse mesh's own, so these values can be far off. So none of the figures in these notes is given as a value.", "Optical spectrum by independent particles, in the DFT code with r²SCAN+rVV10, without excitons, local fields, phonons or spin–orbit coupling. Every transition is moved up by 0.37 eV, which makes the least direct gap 0.63 eV, as in HSE06. That is also its band gap.", "The transition across r²SCAN+rVV10's least direct gap is forbidden or nearly so: its Kane energy 2|p|²/m is under 0.01 eV. The first one at that point whose mean Kane energy is 1 eV or more lies 2.20 eV higher.", "Averaged over polarisations, absorption reaches 1 per μm (10⁴ cm⁻¹) at 0.71 eV, which is 0.08 eV above the band gap of 0.63 eV, and 10 per μm at 1.13 eV. At 589 nm (2.10 eV) it is 9.6 per μm.", "Some polarisation reaches 1 per μm at 0.69 eV, and at 1.08 eV all of them do, a spread of 0.39 eV. The first polarisation lies along b and the last nearly perpendicular to the ab plane, 86° apart. In between, the strongest absorption falls back to 0.67 per μm, at 0.96 eV.", "Up to 8 eV, the mean ε₂, smoothed by 0.1 eV, has peaks of 5.3 at 1.7 eV, 6.4 at 3.8 eV and 7.5 at 6.0 eV.", "With the ions held, the mean permittivity is 8.79 in the static limit, for a long-wave index of 2.97 and a birefringence of 0.746. At 589 nm the mean refractive index is 2.72 (2.50 at 7° from a, 2.80 nearly perpendicular to the ab plane and 2.86 nearly perpendicular to the ac plane), with a birefringence of 0.364. That photon's energy lies above the direct gap, so the index there is the real part of a complex one, and can change fast with the wavelength. The mean index rises by 0.5591 from 656 to 486 nm, for an Abbe number of 3.1, which doesn't count, since the crystal absorbs at or near those wavelengths.", "Sunlight (AM1.5G) offers 61.4 mA/cm² above the band gap of 0.63 eV, of which a film 500 nm thick on a mirror, with no reflection at its front, absorbs 54.2. With only the radiative loss of a perfect absorber with that gap, the film's efficiency would be 17.7%.", "The shift exceeds the gap that it corrects, so the strength of the absorption near the edge is uncertain. In a magnet one shift for all transitions is crude, and those within an ion's own shell, which colour many such crystals, are missing. With Np, spin–orbit coupling could lower the edge by anything from almost nothing to about 1.2 eV, and no value from this spectrum is corrected for that. If p, d or f levels of Np and Te form a band edge, spin–orbit coupling mixes them, which can brighten a weak or forbidden transition, though not one that parity forbids, and can shrink the spread between polarisations. r²SCAN+rVV10 misplaces the f levels of Np, so the transitions from or to them are unreliable.", "The remaining notes are on the crystal's structure and ground state.", "The ground state's band edges weren't searched for again with spin–orbit coupling, so its gap with that may be too wide.", "In r²SCAN+rVV10, a gap as narrow as this crystal's is often half the real one, or less."], "on_the_method": {"known_error": "Our tests don't cover a spectrum that fails its checks."}}, "run_times": {"this_property": ["HSE06 single point with band energies, 2 runs (36 atoms, 4 k-points, spin-polarised): 27 min (bands at 1 k-point) and 56 min (bands at 7 k-points) on 32 vCPUs (Intel Xeon).", "PBEsol+U single point, with its SCF unconverged, 2 runs (36 atoms, 4 k-points, spin-polarised): 7.9 to 20 min each on 4 vCPUs (Intel Xeon).", "PBEsol+U single point (36 atoms, 4 k-points, spin-polarised): 18 min on 16 vCPUs (Intel Xeon).", "PBEsol+U search for the lowest filling of the orbitals, with its SCF unconverged (36 atoms, 4 k-points, spin-polarised, light settings): 15 min on 4 vCPUs (Intel Xeon).", "HSE06 single point with band energies, with its SCF unconverged, 2 runs (36 atoms, 4 k-points, bands at 1 k-point, spin-polarised): 7.9 to 19 min each on 32 vCPUs (Intel Xeon).", "r²SCAN+rVV10 single point with independent-particle optics, 2 runs (36 atoms, 48 k-points, spin-polarised): 10 min (1 k-point for the optics, 95 empty bands) and 27 min (251 empty bands) on 16 vCPUs (Intel Xeon).", "Together these used 76 vCPU-hours."]}}